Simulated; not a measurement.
{"formula": "CdV2O6", "space_group": "C2/m", "property": "point defect", "of": {"defect": "N on O's site", "site": ["O", "4i", 0.3338, 0, 0.8706]}, "method": {"name": "r²SCAN supercell at one k-point, searched from several starting structures in PBEsol, relaxed in VASP, given its energies by single points in our DFT code, corrected for its size, and set against HSE06's band edges", "program": "VASP 6.6.1 for the supercells' structures, with our DFT code for their energies, our DFT code for the band edges and the permittivity, and pydefect 0.10.1 for the correction", "known_error": "Twenty-four acceptors' levels were 0.26 eV from measured ones on average, and mostly too deep; formation energies were 0.5 eV off for Schottky and Frenkel pairs, nearly all in halides, and a like calculation of neutral oxygen vacancies was 0.8 eV off. All those tests but the oxygen vacancies' had VASP's energies for the supercells, and not our DFT code's. The cells weren't relaxed again in our DFT code, which would usually change the energies only slightly. A capture's relaxation and emission peak are more sensitive to that."}, "notes": ["Its structure at a charge of +1 isn't described here, and may differ by bonds that are broken or made. No charge more positive than +3 was calculated, though it may reach one, so a level may be missing, and the formation energy too high. Only the nearest neighbours are listed, so longer bonds may be left out. In such a compound of V, HSE06's gap may be too wide as well as too narrow, and the levels' depths err with it. The edges' error also passes into the formation energies of charged states, and of those with a shallow or localised carrier.", "The remaining notes are on the crystal's structure and ground state.", "In our tests on thirteen oxides of pentavalent V, the gap in r²SCAN was from 13% narrower than the measured one to 30% wider, and more often wider."], "caution": "Some of these results are doubtful; see the notes after them.", "values": {"host_band_gap_eV": 3.69, "stable_charges": null, "transition_levels": [{"charges": "+3/+2", "above_valence_band_eV": null, "below_conduction_band_eV": null}, {"charges": "+2/+1", "above_valence_band_eV": null, "below_conduction_band_eV": null}, {"charges": "+1/-1", "above_valence_band_eV": null, "below_conduction_band_eV": null}], "formation_energy_with_fermi_level_at_valence_band_top_eV": {"+3": null, "+2": null, "+1": null, "0": 4.04, "-1": 5.68}, "formation_energy_with_fermi_level_in_mid_gap_eV": null, "growth_for_these_energies": {"favours_the_defect": "most", "chemical_potentials_from_elements_at_0_K_eV": {"N": -1.03, "O": -1.69}, "in_equilibrium_with": ["N₂ gas at 1000 K and 1 bar", "solid Cd₂V₂O₇ from the Materials Project", "solid V₆O₁₃ from the Materials Project"]}, "unpaired_electrons": {"+3": null, "+2": null, "+1": 0, "-1": 0}, "capture_of_a_carrier": {"charge_before": 0, "captures": "electron", "zero_phonon_line_eV": 2.05, "relaxation_energy_eV": 0.96, "mean_phonon_energy_meV": 67, "huang_rhys_factor": 14.4, "classical_barrier_to_nonradiative_capture_eV": 0.31, "emission_peak_if_radiative_eV": 1.09, "emission_width_at_300_K_eV": 0.64}}, "structure": {"cell": {"a": 9.403, "b": 3.538, "c": 6.979, "beta": 112.48}, "sites": [["Cd", "2a", 0, 0, 0], ["V", "4i", 0.1863, 0, 0.6398], ["O", "4i", 0.0298, 0, 0.6976], ["O", "4i", 0.3051, 0, 0.4361], ["O", "4i", 0.3338, 0, 0.8706]], "relaxed_in": "r²SCAN", "starting_structure": "a measured one from the Crystallography Open Database"}, "ground_state": {"method": "r²SCAN", "program": "our DFT code", "energy_above_hull_meV_per_atom": 0, "magnetic_order": "none"}, "notes_on_the_results": {"notes": ["Charges from +3 to −1 were calculated, in a supercell of 72 atoms whose images lie 9.9 Å apart. There, at one mean-value k-point, away from Γ, VASP relaxed 20 defect structures with PBEsol, and then, with r²SCAN, the best at each charge that the defect held. A relaxation stops, often at its first step in the second functional, once it is predicted to gain under 4 meV more in the first or 8 meV in the second, and that gain is counted. One that runs out of steps may have up to 50 meV left. The size correction (after Kumagai and Oba) uses a static permittivity of 9 to 27 by axis. Of three sites it is on the one that is lowest at a charge of −1, by 0.07 and 0.16 eV in PBEsol. Its other charges were started only there, and on another site its levels may differ.", "Aligned by the mean electrostatic potential, HSE06's valence-band top lies 0.65 eV below r²SCAN's, and its conduction-band bottom 0.52 eV above r²SCAN's, whose gap is 2.52 eV with the supercell's settings. Unless it is said below, a deep level stays put while those edges move, so its depth changes by that edge's shift.", "The formation energies and levels are from single points in our DFT code with r²SCAN, at the same k-point, on the structures that VASP relaxed: the perfect cell's and the defect's at charges of +3, +2, +1, 0 and −1, and also as the trapped hole distorts it. The elements' energies are our DFT code's too, as the chemical potentials are. The structures, the spins, the orbitals that decide which states count and the relaxation that follows a capture are VASP's. So are r²SCAN's own gap and band edges above, and the energy by which the perfect crystal traps a carrier, which therefore compares only roughly with the energies here.", "At a charge of −1, it has 1 V at 1.66 Å, where O had 1 V at 1.68 Å. At a charge of +2, with one unpaired electron and 75% of the atoms' spin on one N and one O, it has 1 O at 1.30 Å, where O had 1 V at 1.68 Å (of which 1 V is now 1.91 Å away), and lies 0.4 Å off the site, and one O atom has moved 1.1 Å towards the defect's site. At a charge of +3, it has 1 O at 1.21 Å, where O had 1 V at 1.68 Å (of which 1 V is now 1.93 Å away), and lies 1.0 Å off the site, and one V atom has moved 0.7 Å away from the defect's site.", "At a charge of 0 the defect can capture an electron from the conduction-band bottom, which frees 2.05 eV. The atoms then move, by 2.8 amu^½ Å in mass-weighted distance, and give 0.96 eV to phonons, so the emission peaks at 1.09 eV. Of that relaxation, 0.25 eV is the correction for the cell's size, mostly for the ions' polarisation beyond it. The motion and its forces are only those within the cell. By the forces that set off that motion, the phonons' mean energy is 67 meV, and so the Huang–Rhys factor is 14. That makes the band 0.60 eV wide at half its height in the cold, and 0.64 eV at 300 K. The two states' parabolas cross 0.31 eV up, which is the classical barrier to capture without light. Any error in HSE06's gap passes into these energies. This capture is at the level (0/−1), 1.64 eV above the valence-band top and 2.05 eV below the conduction-band bottom. That isn't among the levels above, since the state at a charge of 0 misses being stable by 0.18 eV where it comes nearest. In that state, with one unpaired electron and 57% of the atoms' spin on one N, it has 1 V at 1.78 Å, where O had 1 V at 1.68 Å. Stiff modes rule the phonons' mean energy, so the Huang–Rhys factor is a lower bound. The electron is taken from its band's edge, though by this method it first traps itself in this crystal, by 0.32 eV, which would lower the zero-phonon line by as much. In our tests in GaN, this method's emission peaks were 0.15 to 0.9 eV too low.", "The closed shell at a charge of +1 came out unstable beside a stable open one, from whose structure it wasn't started. So a lower form or spin of it may have been missed, and its energy and levels aren't settled. That charge may be the lowest in mid-gap, so the energy there isn't settled.", "These numbers aren't settled, and are only for information. With the Fermi level at the valence-band top, the formation energy came out at 2.18 eV at a charge of +1.", "N₂ and O₂ are taken as no richer than at 1000 K and 1 bar, and all else is at 0 K. With the Fermi level near enough to the valence-band top its energy is below zero, so it would form until it had pushed the Fermi level back.", "Another form of this crystal is 1 meV per atom lower, so this one may be unstable to a distortion that this supercell can't hold.", "With two or more holes, this defect may have a lower structure than the search found, since the atoms around it can then bond or move in more ways than were tried. So the values that this is likeliest to change aren't given, and the others are for the structures that were found."]}, "run_times": {"this_property": ["Our DFT code, r²SCAN single point (9 atoms, 100 k-points): 6 s on 4 vCPUs (Intel Xeon 6975P-C).", "Our DFT code, HSE06 single point with band energies (9 atoms, 100 k-points, bands at 6 k-points): 36 s on 16 vCPUs (AMD EPYC).", "Our DFT code, r²SCAN single point with band energies (9 atoms, 225 k-points, bands at 4 k-points): 15 s on 4 vCPUs (Intel Xeon Platinum 8259CL).", "Our DFT code, r²SCAN DFPT Γ-point phonons, permittivity and Born charges with their ground state (9 atoms, 144 k-points, further k-points of its own for the field's response): 14 s on 16 vCPUs (AMD EPYC).", "pydefect, finite-size charge corrections, 29 runs: 2 to 3 s each on 4 vCPUs (AMD EPYC), summing to 69 s.", "Our DFT code, r²SCAN single point, 7 runs (72 atoms, 1 k-point): from 29 s (charged cell) to 70 s (spin-polarised) on 4 vCPUs (Intel Xeon), summing to 5.0 min.", "Our DFT code, r²SCAN single point with band energies (9 atoms, 225 k-points, bands at 18 k-points): 13 s on 4 vCPUs (Intel Xeon).", "Its runs, timed or not, include those on the perfect crystal, and any on an element, but not those behind its hull of competing phases."]}}